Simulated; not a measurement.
{"formula": "Cu2BeSiSe4", "space_group": "I-42m", "property": "point defect", "of": {"defect": "Be on Cu's site"}, "method": {"name": "HSE06 supercell at one k-point, with the atoms held where r²SCAN left them after a search in PBEsol, and corrected for its size", "program": "VASP 6.6.1, with our DFT code for the band gap and the permittivities, and pydefect 0.10.1 for the correction"}, "notes": ["Charges from +1 to −1 were calculated, in a supercell of 48 atoms whose images lie 10.1 Å apart. There, at one mean-value k-point, away from Γ, VASP relaxed nine defect structures with PBEsol, and then, with r²SCAN, the best at each charge that the defect held. A relaxation stops, often at its first step in the second functional, once it is predicted to gain under 4 meV more in the first or 8 meV in the second, and that gain is counted. One that runs out of steps may have up to 50 meV left. The size correction (after Kumagai and Oba) uses a static permittivity of 9.5 to 10.0 by axis.", "Only the nearest neighbours are listed, so longer bonds may be left out.", "The remaining notes are on the crystal's structure and ground state.", "Another structure of this formula, one from our own calculations in space group I-4, lies 34 meV per atom below the crystal.", "r²SCAN puts Cu's and Ag's filled d levels too high, so such a compound's gap is typically 0.6 to 1.1 eV too narrow, and can close."], "caution": "Some of these results are doubtful; see the notes after them.", "values": {"host_band_gap_eV": 1.7, "stable_charges": null, "transition_levels": [{"charges": "+1/-1", "above_valence_band_eV": null, "below_conduction_band_eV": null}]}, "structure": {"cell": {"a": 5.312, "c": 11.176}, "sites": [["Cu", "4d", 0, 0.5, 0.25], ["Be", "2a", 0, 0, 0], ["Si", "2b", 0, 0, 0.5], ["Se", "8i", 0.247, 0.247, 0.1187]], "relaxed_in": "r²SCAN", "starting_structure": "a calculated one, made by putting other elements into a structure from the Materials Project or the Crystallography Open Database and relaxing it with the learned potential PET-OMat"}, "ground_state": {"method": "r²SCAN", "program": "our DFT code", "energy_above_hull_meV_per_atom": 37, "magnetic_order": "none"}, "notes_on_the_results": {"notes": ["VASP then ran HSE06 on two of the defect's structures and on the perfect cell, with the atoms held. Those are the states that were stable in r²SCAN or might become so, and the hybrid hasn't tested any other charge. The valence-band top is the perfect cell's highest level, moved by r²SCAN's step from its k-point to the true top, and the gap of 1.7 eV is HSE06's by our DFT code.", "The study in r²SCAN has these doubts. At a charge of −1, but for the move of the conduction-band bottom to HSE06's, electrons are bound hardly more deeply than in the perfect crystal, if at all, and may lie on the host. So that charge isn't counted. Whether a charge more negative than +1 is stable isn't known, since that turns on an energy that this method can't give. The hybrid ran only on its structures, so a level beside a charge of −1 isn't settled here either.", "As the Fermi level rises through the gap, the defect's charge seems to go from +1 to −1. (+1/−1) isn't settled, and came out 1.62 eV above the valence-band top and 0.08 eV below the conduction-band bottom. It takes more than one electron at once, but there the charge 0 lies 0.03 eV higher by a hydrogen-like estimate, so near that a negative U isn't shown.", "Counting from the valence-band top, the study from r²SCAN's energies, in the same gap, has (+1/−1) at 1.63 eV. Not all of that study's levels are settled.", "At a charge of +1, it has 4 Se at 2.28 Å, where Cu had 4 Se at 2.38 Å. At a charge of −1, it has 4 Se at 2.16 to 2.36 Å, where Cu had 4 Se at 2.38 Å.", "At a charge of −1 the extra electrons spread widely from each of the search's usual starting structures that settled in PBEsol, whose conduction band lies too low. So three distorted starting structures were relaxed again at a k-point where that band lies 0.32 eV higher. The lowest structure that kept those electrons localised was relaxed in r²SCAN at the usual k-point, and kept them there too."], "on_the_method": {"known_error": "This sort of defect wasn't checked systematically, but donors' levels deeper than 0.1 eV were 0.3 eV from measured ones on average, and anion vacancies' 0.5 eV."}}, "run_times": {"this_property": ["Our DFT code, r²SCAN single point (8 atoms, 75 k-points): 9 s on 4 vCPUs (AMD EPYC).", "Our DFT code, HSE06 single point with band energies (8 atoms, 5×5×5 k-mesh, bands at 5 k-points): 1.8 min on 16 vCPUs (AMD EPYC).", "Our DFT code, r²SCAN single point with band energies (8 atoms, 147 k-points, bands at 4 k-points): 9 s on 4 vCPUs (AMD EPYC).", "Our DFT code, r²SCAN DFPT Γ-point phonons, permittivity and Born charges with their ground state (8 atoms, 147 k-points, 9×9×9 k-mesh for the density and further k-points of its own for the field's response): 55 s on 16 vCPUs (AMD EPYC).", "pydefect, finite-size charge corrections, 11 runs: 2 s each on 4 vCPUs, summing to 22 s.", "Its runs, timed or not, include those on the perfect crystal, and the semilocal search for the defect's structures."]}}